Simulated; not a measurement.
{"formula": "Rb3GdF6", "space_group": "C2/m", "property": "magnetic ground state among collinear orders", "method": {"name": "r²SCAN", "program": "dft", "known_error": "On compounds whose moments are Gd's in our tests, it told rightly whether a magnet has a net moment or is an antiferromagnet in 74 of 88, and gave a net moment to 14 of the 68 antiferromagnets. Its competing phases and elements may have used any of our builds. Put on one zero, their energies agreed within 0.13 meV per atom in nine of ten, but about one magnetic run in fifty ended in another state."}, "notes": ["The moments are spins alone, and a site's is that within a sphere whose radius is about 0.4 of its atom's shortest bond.", "The gap of a halide in r²SCAN is typically 25 to 35% too narrow, by our tests."], "caution": "Some of these results are doubtful; see the notes after them.", "values": {"magnetic_order": "ferromagnetic", "kind_of_order_is_decided_in_this_method": false, "net_moment_μB_per_formula_unit": 7.0, "magnetisation_T": 0.38, "site_moments_μB": {"Gd": 6.84}}, "structure": {"cell": {"a": 11.447, "b": 6.668, "c": 6.787, "beta": 124}, "sites": [["Rb", "2a", 0, 0, 0], ["Rb", "4i", 0.2458, 0, 0.7246], ["Gd", "2d", 0, 0.5, 0.5], ["F", "4i", 0.2851, 0, 0.1671], ["F", "8j", 0.0697, 0.2684, 0.3522]], "relaxed_in": "r²SCAN", "starting_structure": "a calculated one from the Open Quantum Materials Database"}, "ground_state": {"method": "r²SCAN", "program": "dft", "energy_above_hull_meV_per_atom": 30}, "notes_on_the_results": {"notes": ["The lowest orders that were compared lie within 1 meV per magnetic atom of each other, so in this method the crystal would order only below about 10 K, if at all, unless other pairs of spins couple more strongly.", "Another structure of this formula, one built by analogy in space group P2_1/c, lies 8 meV per atom below the crystal.", "The magnetic order is undecided, since the lowest states are too close to rank with confidence. One of them has opposed spins and no net moment, and the values are for another.", "This is the lowest state found from six collinear starts. With the full k-points, and relaxed only where that promised a gain, the best other state, in which the share of Gd–Gd pairs that are opposed is half at 6.62 Å and all at 6.79 Å, lies within 0.1 meV per Gd of it."]}}